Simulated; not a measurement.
{"formula": "Sr2ZrPt4Sn3", "space_group": "P-4m2", "property": "relaxed structure and formation energy", "method": {"name": "r²SCAN", "program": "our DFT code", "known_error": "On alloys and other crystals with few anions or none in our tests, it missed measured formation enthalpies by 0.05 eV per atom and volumes by 1.5% on average. Its competing phases and elements may have used any of our builds. Put on one zero, their energies agreed within 0.13 meV per atom in nine of ten, but about one magnetic run in fifty ended in another state."}, "notes": ["A learned potential took the relaxation's first steps, and DFT finished it. No distortion of lower symmetry was looked for, except any that an order of spins or orbitals brings, so the crystal may be unstable against one.", "The values with spin–orbit coupling rest on a further run, with no atom moved. All the others leave it out. In our tests on six compounds, our DFT code and VASP differed by 0.01 eV per atom on average in the coupling's effect on the formation energy.", "The hull is built from a list of measured and predicted phases of these elements, in the same method. Most of those were relaxed by a learned potential and then loosely by DFT, which in a few left the potential's cell as it was.", "In our tests the cohesive energies of 22 transition metals missed by 0.4 eV per atom on average, and a compound carries its elements' errors in proportion.", "The states at the Fermi level are averaged over about 0.1 eV.", "A label such as Pt1 counts that element's sites, in the structure's order.", "Our list of phases has no other structure of this formula, so none was compared.", "r²SCAN puts grey tin, the reference for Sn, about 0.1 eV per atom too far below white tin, the metal (against the real difference in Mehl et al., arXiv:2010.07168). So a metal's formation energy can be about 0.1 eV too high for each Sn atom, as our fit to measured intermetallics also finds, with a wide scatter. That changes its energy above the hull only where elemental Sn is a competing phase."], "structure": {"cell": {"a": 4.596, "c": 10.978}, "sites": [["Sr", "2g", 0, 0.5, 0.264], ["Zr", "1a", 0, 0, 0], ["Pt", "1c", 0.5, 0.5, 0.5], ["Pt", "1d", 0, 0, 0.5], ["Pt", "2g", 0, 0.5, 0.8653], ["Sn", "1b", 0.5, 0.5, 0], ["Sn", "2g", 0, 0.5, 0.6245]], "relaxed_in": "r²SCAN", "before_relaxation": {"source": "a calculated one from the Alexandria database", "space_group": "P-4m2", "cell": {"a": 4.622, "c": 11.065}, "sites": [["Sr", "2g", 0, 0.5, 0.264], ["Zr", "1a", 0, 0, 0], ["Pt", "1c", 0.5, 0.5, 0.5], ["Pt", "1d", 0, 0, 0.5], ["Pt", "2g", 0, 0.5, 0.865], ["Sn", "1b", 0.5, 0.5, 0], ["Sn", "2g", 0, 0.5, 0.6246]]}}, "values": {"formation_energy_eV_per_atom": -0.89, "energy_above_hull_meV_per_atom": 101, "cohesive_energy_eV_per_atom": 5.07, "band_gap_eV": 0.0, "states_at_fermi_level_per_eV_per_atom": 0.54, "unenhanced_sommerfeld_coefficient_mJ_per_K2_per_mol_of_atoms": 1.26, "density_g_per_cm3": 10.05, "volume_Å3_per_atom": 23.19, "magnetic_order": "none", "formation_energy_with_spin_orbit_eV_per_atom": -0.867, "band_gap_with_spin_orbit_eV": 0.0, "states_at_fermi_level_with_spin_orbit_per_eV_per_atom": 0.52, "dimensions_of_bonding": 3, "is_polar": false, "nearest_neighbours_Å": {"Pt–Sn": 2.64, "Zr–Pt": 2.73, "Sr–Pt": 3.46}, "neighbours": {"Sr": "8 Pt (4 at 3.46 and 4 at 3.55 Å), 6 Sn (4 at 3.47 and 2 at 3.70 Å) and 2 Zr at 3.70 Å [1 more Sn at 3.96 Å]", "Zr": "4 Pt at 2.73 Å, 4 Sn at 3.25 Å and 4 Sr at 3.70 Å [distorted cuboctahedron]", "Pt1 and Pt2": "4 Sn at 2.67 Å, 4 Pt at 3.25 Å and 4 Sr at 3.46 Å", "Pt3": "3 Sn (1 at 2.64 and 2 at 2.73 Å), 2 Zr at 2.73 Å and 4 Sr at 3.55 Å", "Sn1": "4 Pt at 2.73 Å, 4 Zr at 3.25 Å and 4 Sr at 3.70 Å [distorted cuboctahedron]", "Sn2": "5 Pt (1 at 2.64 and 4 at 2.67 Å) and 4 Sr at 3.47 Å [1 more Sr at 3.96 Å]"}, "lowest_mixture_of_other_formulas": [{"formula": "SrPtSn", "space_group": "Pnma", "share_of_atoms": 0.5, "formation_energy_eV_per_atom": -0.934, "structure_is_from": "the Materials Project"}, {"formula": "ZrPtSn", "space_group": "F-43m", "share_of_atoms": 0.2, "formation_energy_eV_per_atom": -1.153, "structure_is_from": "the Materials Project"}, {"formula": "SrPt2Sn2", "space_group": "P2_1/m", "share_of_atoms": 0.167, "formation_energy_eV_per_atom": -0.862, "structure_is_from": "OQMD"}, {"formula": "ZrPt3", "space_group": "P6_3/mmc", "share_of_atoms": 0.133, "formation_energy_eV_per_atom": -1.119, "structure_is_from": "the Materials Project"}], "energy_above_that_mixture_meV_per_atom": 101}, "notes_on_the_results": {"notes": ["The formation energy is relative to fcc Sr (ferromagnetic in r²SCAN, unlike the real metal; the moments lower that metal by about 8 meV per Sr atom), ω-Zr (lower in r²SCAN than its usual form), fcc Pt and grey Sn.", "No lower state came from starting with parallel or opposed spins."]}, "run_times": {"relaxation_and_ground_state": ["The learned potential PET-MAD, first guess at the structure, which DFT may not use (10 atoms): 14 s on 4 vCPUs (AMD EPYC).", "Our DFT code, r²SCAN single point, 8 runs: from 14 s (10 atoms, 128 k-points, light settings) to 2.1 min (20 atoms, 64 k-points, spin-polarised, light settings) on 4 vCPUs (Intel Xeon), summing to 6.7 min.", "Our DFT code, r²SCAN single point (20 atoms, 64 k-points, spin-polarised, light settings): 61 s on 16 vCPUs (Intel Xeon).", "Our DFT code, r²SCAN relaxation (10 atoms, 192 k-points, 5 steps): 22 s on 16 vCPUs (Intel Xeon).", "Our DFT code, r²SCAN single point with band energies (10 atoms, 196 k-points, bands at 111 k-points): 41 s on 16 vCPUs (Intel Xeon).", "Our DFT code, r²SCAN single point with density of states (10 atoms, 147 k-points, 1,176-point k-mesh for the density of states): 24 s on 16 vCPUs (Intel Xeon).", "Our DFT code, r²SCAN+SOC single point with density of states (10 atoms, 147 k-points, 1,176-point k-mesh for the density of states): 80 s on 16 vCPUs (Intel Xeon).", "Together these used 88 vCPU-minutes."]}}